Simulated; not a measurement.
{"material": "amorphous SiO₂/largely crystalline HfO₂ with an oxide layer of Mo, at 10.9×10¹⁴ cations/cm²", "family": "thinner and thicker dipole layers between amorphous silica and largely crystalline hafnia", "design": {"dopant": "Mo", "codopant": null, "share": 50, "cations": 12}, "added_cations_1e14_per_cm2": {"Mo": 10.88}, "method": "Learned potentials made this structure. NEP89 quenched the two films, and PET-MAD relaxed them, and then, with every mass set to 25 u, melted the middle of the stack at 5000 K, held it at 3200 K for 4.5 ps, cooled it to 1400 K in 9 ps and then to 100 K, and relaxed it. r²SCAN at 500 eV (PAW, Γ point, dipole correction) then relaxed it for up to 12 steps, towards 0.12 eV/Å. Atoms tagged 0 stayed where the potentials put them, and those tagged 2 moved as one body. The undoped stacks' and crystalline oxides' values were calculated beforehand in the DFT code, with the same PAW files. A threshold shift is the vacuum step of a blank, which is the same stack with a layer of HfO₂, less this stack's. The blank's layer has as many cations as this one. What HSE06 adds to the blank is taken from a blank with eight. No cell was tested for whether bonds still join the silica to the hafnia.", "check_against_measurements": "At this dose the method failed its check. With La, Al and Y, mean shifts from the blank were 0.37 V off, where predicting no shift gives 0.29, though the three came out in the measured order. From the stack with no layer, which wasn't the check's zero, they were 0.20 V off. The measured values were interpolated or scaled from other doses, and the other elements and quantities are unchecked at this one. No measured shift was compared for Mo.", "limits": "There is no silicon channel, gate metal or fixed charge, and the layer was put at the interface by hand. The potentials have no explicit long-range electrostatics. PET-MAD's energies favour large dipoles more than r²SCAN's do, so it probably exaggerates differences between layers. The slab's free faces can set its gap. The melt's height is fixed by an assumed volume for each oxide, which the added thickness mostly repeats.", "note": "This is one small glass. Its step scatters from glass to glass by 0.6 to 1.2 V, depending on the layer, so only the mean of many is a prediction. A state's shares are as the DFT code divides it among the atoms, and another division would give other shares.", "zero_of_the_shifts": "The blank only adds HfO₂ to HfO₂, which should shift nothing, yet its vacuum step lies 0.41 ± 0.05 V from that of the stack with no layer, for an unknown cause. So the zero of these shifts is unsure by about that much, and those from the blank were mostly more negative than the measured ones.", "threshold_shift_of_all_cells_V": {"mean": -0.455, "standard_error": 0.092, "cells": 126, "mean_from_the_stack_with_no_layer": -0.041}, "r2SCAN": {"vacuum_step_hafnia_less_silica_eV": -2.437, "slab_gap_eV": 1.386, "highest_filled_state_shares": {"O": 0.94, "Si": 0.04, "Hf": 0.0, "Mo": 0.02}, "lowest_empty_state_shares": {"O": 0.35, "Si": 0.0, "Hf": 0.04, "Mo": 0.61}, "threshold_shift_V": 0.661, "largest_force_left_eV_per_angstrom": 0.609, "dopants": {"Mo": {"effective_coordination_number": 3.94, "oxygen_bond_angstrom": 1.791, "share_of_its_oxygens_on_Si": 0.15, "share_of_its_oxygens_on_Hf": 0.44}}, "Si_O_Si_bridges": 45, "oxygens_on_one_Si": 7, "O_O_bonds": 0}, "structure_from_the_learned_potentials": {"cell_angstrom": [10.5, 10.5, 33.0], "elements": "O Si O Si O O O O O O Si O Si O O O O Si O Si O O O Si O O Si O O O O Si Si Si O O Si O Si O O O O O O O Si Si Si O Si O Si Si O Si O O O O Si O Si Si O O O O O O Si O O Hf O O O O O O O Hf O O Hf O O Hf Hf Hf Hf O O O O O Hf O O O O O Hf O Hf Hf Hf O Hf O Hf Hf O O O Hf O Hf Hf O O O O Hf O O O O O O Hf O O Hf O O Hf O O Hf Hf O O O Mo O O O O O O O O Mo O O O O O Mo O O O O O O O Mo Mo Mo O O O O O O O O O Mo Mo Mo O O O O O Mo O Mo O Mo", "tags": "100011000101101101011011100110011111000111001110001001111000010000000100112112122211122211122211212112212121122112112112212212222112221121122211111111111111111111111111111111111111111111111111", "positions_angstrom": [[1.524, 3.408, 10.034], [8.499, 0.38, 6.49], [6.005, 5.307, 8.082], [9.253, 5.872, 7.025], [8.75, 2.59, 11.021], [6.869, 3.96, 10.1], [2.183, 1.842, 8.271], [8.112, 10.235, 7.933], [0.698, 2.908, 6.35], [6.274, 9.033, 9.402], [9.8, 2.844, 7.197], [7.522, 7.012, 10.469], [1.021, 2.008, 9.392], [5.594, 0.103, 7.464], [2.812, 3.929, 12.138], [8.984, 0.083, 11.216], [1.512, 9.627, 7.939], [6.193, 7.929, 10.566], [10.091, 1.973, 8.534], [8.987, 6.687, 9.868], [4.327, 3.744, 9.815], [7.318, 10.379, 5.478], [6.871, 1.034, 9.776], [2.902, 4.16, 10.51], [6.27, 8.722, 12.016], [7.854, 5.862, 6.193], [1.434, 7.113, 6.176], [0.471, 9.277, 12.267], [2.74, 8.329, 9.915], [1.994, 0.681, 5.91], [9.397, 4.352, 7.564], [0.362, 7.704, 11.925], [0.02, 0.207, 11.731], [1.889, 4.223, 13.429], [3.001, 8.485, 14.34], [4.846, 7.12, 10.393], [5.011, 2.874, 6.275], [5.503, 6.865, 5.975], [4.252, 7.87, 5.982], [10.125, 7.622, 10.487], [1.842, 7.139, 11.944], [0.913, 0.889, 10.563], [9.069, 6.907, 8.288], [4.816, 9.271, 5.267], [9.285, 5.109, 10.128], [2.769, 5.707, 10.172], [8.263, 4.129, 10.902], [2.5, 8.381, 8.331], [2.096, 2.129, 6.666], [8.59, 2.023, 6.468], [3.228, 7.072, 10.939], [5.71, 4.23, 5.694], [5.738, 3.947, 8.958], [9.442, 5.362, 13.34], [8.259, 4.761, 12.385], [7.86, 1.239, 11.052], [0.291, 4.449, 13.201], [1.685, 7.072, 7.795], [0.053, 6.23, 6.057], [9.991, 10.393, 6.184], [1.025, 9.971, 6.409], [6.904, 1.182, 12.371], [6.66, 10.376, 8.645], [6.28, 5.552, 6.481], [3.852, 8.416, 7.449], [5.303, 1.534, 5.393], [3.381, 3.003, 6.241], [5.571, 2.79, 7.82], [1.128, 8.597, 5.581], [0.156, 1.105, 13.117], [5.718, 0.02, 5.84], [2.946, 6.941, 5.49], [1.084, 0.187, 24.045], [6.272, 1.725, 23.624], [6.399, 9.317, 25.913], [6.524, 0.33, 22.219], [6.388, 8.318, 22.04], [6.396, 4.07, 25.915], [1.102, 2.698, 23.667], [8.149, 3.744, 27.726], [8.148, 8.996, 27.726], [4.646, 5.185, 26.208], [4.654, 0.339, 24.022], [9.726, 8.164, 22.252], [9.857, 1.519, 23.594], [9.897, 9.319, 25.91], [1.155, 1.302, 27.673], [8.147, 10.433, 26.2], [0.982, 9.328, 22.235], [2.804, 1.389, 23.595], [9.966, 6.732, 23.65], [9.9, 1.344, 25.719], [4.649, 1.302, 27.673], [2.895, 4.072, 25.915], [2.815, 4.94, 22.244], [8.123, 2.695, 23.777], [4.649, 10.432, 26.201], [6.463, 3.079, 21.895], [1.146, 3.742, 27.733], [1.124, 5.452, 24.001], [7.764, 7.772, 23.864], [6.398, 6.595, 25.724], [2.897, 7.848, 27.305], [8.221, 0.128, 24.107], [2.897, 2.595, 27.3], [1.005, 4.119, 22.231], [9.898, 2.598, 27.301], [2.182, 7.645, 21.424], [2.87, 6.697, 23.446], [1.143, 8.995, 27.727], [1.148, 5.183, 26.208], [8.141, 9.431, 22.439], [2.414, 2.216, 21.544], [2.9, 1.348, 25.713], [6.641, 5.589, 22.463], [1.486, 10.42, 18.101], [4.643, 3.742, 27.729], [4.809, 4.558, 22.262], [4.836, 9.675, 22.152], [9.901, 4.067, 25.914], [8.141, 1.305, 27.67], [9.924, 5.416, 22.057], [1.154, 6.555, 27.677], [1.146, 10.435, 26.2], [1.263, 7.962, 23.744], [2.902, 6.598, 25.721], [2.896, 9.323, 25.918], [9.897, 6.594, 25.723], [8.15, 6.554, 27.679], [0.986, 3.83, 20.148], [8.244, 4.266, 22.469], [6.396, 1.345, 25.714], [4.649, 8.992, 27.726], [6.399, 7.846, 27.305], [4.465, 2.807, 23.416], [8.502, 5.286, 24.139], [9.898, 7.85, 27.302], [4.435, 3.757, 20.329], [9.466, 3.85, 18.393], [6.396, 2.597, 27.298], [8.15, 5.184, 26.206], [4.648, 6.552, 27.683], [4.681, 5.518, 24.16], [9.728, 2.901, 21.747], [0.698, 1.544, 14.827], [1.909, 2.832, 14.366], [9.524, 9.882, 15.19], [10.499, 9.237, 17.601], [7.818, 7.687, 15.249], [1.459, 6.751, 18.8], [4.028, 6.46, 19.305], [2.818, 1.55, 18.706], [0.23, 1.431, 18.815], [9.434, 8.79, 19.252], [2.836, 6.845, 16.346], [2.808, 8.986, 18.332], [10.376, 7.117, 16.171], [0.609, 9.471, 20.01], [9.39, 7.153, 19.584], [5.724, 10.297, 12.859], [5.798, 2.561, 18.536], [1.5, 0.57, 16.123], [6.047, 4.588, 14.272], [4.545, 6.637, 22.108], [4.049, 6.775, 12.548], [2.845, 10.261, 22.296], [4.698, 0.981, 20.706], [6.06, 7.083, 23.519], [1.347, 6.315, 17.068], [3.563, 2.166, 20.174], [5.752, 10.113, 14.534], [8.186, 8.813, 17.707], [8.273, 9.578, 20.334], [8.7, 5.341, 14.776], [7.392, 4.543, 19.962], [5.314, 7.005, 15.053], [4.316, 8.895, 20.397], [9.882, 0.181, 22.138], [9.901, 6.886, 12.968], [6.735, 2.948, 19.909], [10.057, 2.859, 19.597], [3.07, 7.762, 19.731], [6.736, 5.208, 16.823], [9.932, 2.338, 15.55], [2.509, 5.421, 14.302], [4.615, 8.2, 23.881], [1.243, 4.638, 16.9], [9.1, 8.507, 16.12], [4.151, 0.204, 12.39], [3.676, 6.947, 14.287], [8.22, 1.952, 19.838], [6.863, 5.72, 15.226]]}, "structure_after_r2SCAN": {"cell_angstrom": [10.5, 10.5, 33.0], "elements": "O Si O Si O O O O O O Si O Si O O O O Si O Si O O O Si O O Si O O O O Si Si Si O O Si O Si O O O O O O O Si Si Si O Si O Si Si O Si O O O O Si O Si Si O O O O O O Si O O Hf O O O O O O O Hf O O Hf O O Hf Hf Hf Hf O O O O O Hf O O O O O Hf O Hf Hf Hf O Hf O Hf Hf O O O Hf O Hf Hf O O O O Hf O O O O O O Hf O O Hf O O Hf O O Hf Hf O O O Mo O O O O O O O O Mo O O O O O Mo O O O O O O O Mo Mo Mo O O O O O O O O O Mo Mo Mo O O O O O Mo O Mo O Mo", "tags": "100011000101101101011011100110011111000111001110001001111000010000000100112112122211122211122211212112212121122112112112212212222112221121122211111111111111111111111111111111111111111111111111", "positions_angstrom": [[1.51, 3.426, 10.02], [8.499, 0.38, 6.49], [6.005, 5.307, 8.082], [9.253, 5.872, 7.025], [8.71, 2.625, 11.036], [6.829, 4.024, 10.152], [2.183, 1.842, 8.271], [8.112, 10.235, 7.933], [0.698, 2.908, 6.35], [6.272, 9.051, 9.433], [9.8, 2.844, 7.197], [7.606, 7.121, 10.538], [1.02, 2.017, 9.382], [5.594, 0.103, 7.464], [2.858, 3.886, 12.116], [8.968, 0.103, 11.178], [1.512, 9.627, 7.939], [6.241, 7.992, 10.633], [10.091, 1.973, 8.534], [9.035, 6.719, 9.874], [4.318, 3.755, 9.796], [7.318, 10.379, 5.478], [6.857, 1.055, 9.766], [2.897, 4.151, 10.49], [6.24, 8.788, 12.076], [7.854, 5.862, 6.193], [1.434, 7.113, 6.176], [0.468, 9.313, 12.248], [2.787, 8.326, 9.897], [1.994, 0.681, 5.91], [9.397, 4.352, 7.564], [0.475, 7.742, 11.895], [-0.002, 0.242, 11.71], [1.938, 4.123, 13.419], [3.409, 8.242, 14.245], [4.893, 7.158, 10.499], [5.011, 2.874, 6.275], [5.503, 6.865, 5.975], [4.252, 7.87, 5.982], [10.266, 7.571, 10.453], [2.0, 7.274, 11.989], [0.918, 0.907, 10.56], [9.069, 6.907, 8.288], [4.816, 9.271, 5.267], [9.263, 5.134, 10.165], [2.748, 5.707, 10.162], [8.236, 4.166, 10.94], [2.5, 8.381, 8.331], [2.096, 2.129, 6.666], [8.59, 2.023, 6.468], [3.264, 7.057, 10.891], [5.71, 4.23, 5.694], [5.738, 3.947, 8.958], [9.563, 5.386, 13.307], [8.29, 4.805, 12.446], [7.839, 1.257, 11.043], [0.374, 4.448, 13.118], [1.685, 7.072, 7.795], [0.053, 6.23, 6.057], [9.991, 10.393, 6.184], [1.025, 9.971, 6.409], [6.9, 1.215, 12.376], [6.66, 10.376, 8.645], [6.28, 5.552, 6.481], [3.852, 8.416, 7.449], [5.303, 1.534, 5.393], [3.381, 3.003, 6.241], [5.571, 2.79, 7.82], [1.128, 8.597, 5.581], [0.057, 1.156, 13.078], [5.718, 0.02, 5.84], [2.946, 6.941, 5.49], [1.334, 0.825, 24.025], [6.529, 2.339, 23.605], [6.654, 9.968, 25.892], [6.791, 0.93, 22.215], [6.622, 8.915, 22.041], [6.652, 4.722, 25.894], [1.374, 3.32, 23.596], [8.405, 4.396, 27.704], [8.404, 9.647, 27.705], [4.902, 5.836, 26.187], [4.912, 0.963, 24.005], [9.997, 8.775, 22.257], [10.112, 2.125, 23.558], [10.153, 9.97, 25.889], [1.411, 1.953, 27.652], [8.403, 11.085, 26.179], [1.257, 9.923, 22.21], [3.059, 2.028, 23.564], [10.226, 7.344, 23.636], [10.156, 1.995, 25.698], [4.905, 1.953, 27.651], [3.151, 4.723, 25.894], [3.057, 5.548, 22.204], [8.366, 3.317, 23.798], [4.905, 11.084, 26.18], [6.717, 3.703, 21.904], [1.402, 4.394, 27.712], [1.386, 6.077, 23.978], [8.028, 8.406, 23.835], [6.654, 7.246, 25.702], [3.153, 8.5, 27.284], [8.494, 0.752, 24.078], [3.153, 3.247, 27.279], [1.246, 4.728, 22.162], [10.154, 3.249, 27.28], [2.497, 8.245, 21.451], [3.117, 7.328, 23.403], [1.399, 9.647, 27.706], [1.403, 5.834, 26.187], [8.404, 10.033, 22.404], [2.722, 2.819, 21.459], [3.156, 2.0, 25.692], [6.891, 6.206, 22.444], [1.735, 10.881, 18.12], [4.899, 4.394, 27.708], [5.04, 5.169, 22.228], [5.089, 10.291, 22.148], [10.157, 4.719, 25.893], [8.396, 1.957, 27.649], [10.165, 6.011, 22.061], [1.41, 7.206, 27.656], [1.402, 11.086, 26.179], [1.52, 8.591, 23.739], [3.158, 7.25, 25.7], [3.152, 9.974, 25.897], [10.153, 7.245, 25.702], [8.405, 7.205, 27.658], [1.142, 4.348, 20.116], [8.485, 4.867, 22.488], [6.652, 1.996, 25.693], [4.905, 9.643, 27.705], [6.654, 8.497, 27.284], [4.717, 3.43, 23.422], [8.732, 5.92, 24.13], [10.154, 8.502, 27.281], [4.726, 4.368, 20.309], [9.645, 4.244, 18.34], [6.652, 3.248, 27.277], [8.405, 5.835, 26.184], [4.904, 7.203, 27.662], [4.953, 6.168, 24.13], [9.948, 3.484, 21.776], [0.616, 1.48, 14.83], [1.886, 2.724, 14.289], [9.978, 10.095, 15.181], [10.78, 9.63, 17.668], [8.268, 7.908, 15.301], [1.934, 7.084, 18.892], [4.533, 7.111, 19.295], [3.072, 2.025, 18.695], [0.436, 1.867, 18.871], [9.728, 9.175, 19.291], [3.263, 6.764, 16.387], [3.065, 9.405, 18.309], [10.81, 7.364, 16.29], [0.884, 9.948, 20.036], [9.809, 7.557, 19.701], [5.754, 10.351, 12.994], [5.934, 3.066, 18.555], [1.658, 0.806, 16.171], [6.562, 3.996, 15.116], [4.811, 7.242, 22.065], [4.109, 6.337, 12.523], [3.098, 10.896, 22.284], [4.986, 1.606, 20.719], [6.319, 7.687, 23.494], [1.754, 6.497, 17.207], [3.86, 2.751, 20.09], [5.912, 10.13, 14.657], [8.543, 8.948, 17.735], [8.527, 10.024, 20.297], [8.961, 5.407, 14.81], [7.56, 5.11, 19.868], [5.692, 6.585, 14.847], [4.571, 9.562, 20.384], [10.141, 0.784, 22.094], [10.034, 6.896, 12.933], [6.898, 3.528, 19.903], [10.236, 3.318, 19.592], [3.445, 8.304, 19.735], [7.227, 5.65, 17.115], [9.914, 2.383, 15.537], [2.58, 5.268, 14.386], [4.854, 8.805, 23.852], [1.5, 4.826, 17.254], [9.508, 8.699, 16.162], [4.144, 0.233, 12.666], [3.931, 6.649, 14.23], [8.387, 2.52, 19.912], [7.166, 5.531, 15.431]]}, "run_times": ["melt and quench of 2 cells with the learned potential PET-MAD, 64 runs (192 atoms): 2,609 to 7,186 s each on 4 vCPUs (AMD EPYC, Intel Xeon).", "r²SCAN relaxation, 127 runs (192 atoms): 134 to 1,825 s each on 16 vCPUs (AMD EPYC, Intel Xeon).", "HSE06 single point, 4 runs (192 atoms): 673 to 874 s each on 16 vCPUs (AMD EPYC)."]}